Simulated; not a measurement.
{"material": "amorphous SiO₂/largely crystalline HfO₂ with an oxide layer of 75% Y and 25% Mg", "family": "dipole layers between amorphous silica and largely crystalline hafnia", "design": {"dopant": "Mg", "codopant": "Y", "share": 75}, "added_cations_1e14_per_cm2": {"Mg": 1.81, "Y": 5.44}, "method": "Learned potentials made this structure. NEP89 quenched the two films, and PET-MAD relaxed them, and then, with every mass set to 25 u, melted the middle of the stack at 5000 K, held it at 3200 K for 4.5 ps, cooled it to 1400 K in 9 ps and then to 100 K, and relaxed it. r²SCAN at 500 eV (PAW, Γ point, dipole correction) then relaxed it for up to 12 steps, towards 0.12 eV/Å. Atoms tagged 0 stayed where the potentials put them, and those tagged 2 moved as one body. The undoped stacks' and crystalline oxides' values were calculated beforehand in the DFT code, with the same PAW files. A threshold shift is the vacuum step of a blank, which is the same stack with a layer of HfO₂, less this stack's.", "check_against_measurements": "This method missed its check: for six elements, differences between mean shifts were 0.32 V off, where 0.25 was allowed and predicting no change gives 0.44. That supports a large change's direction, and not its size. The other quantities are unchecked. Measured with Y alone, in other stacks: −0.14 V for 0.1 nm of its oxide, and −0.22 V for 0.7 nm (Zheng et al., IEEE Transactions on Electron Devices, 2022).", "limits": "There is no silicon channel, gate metal or fixed charge, and the layer was put at the interface by hand. The potentials have no explicit long-range electrostatics. PET-MAD's energies favour large dipoles more than r²SCAN's do, so it probably exaggerates differences between layers. The slab's free faces can set its gap. The melt's height is fixed by an assumed volume for each oxide, which the added thickness mostly repeats.", "note": "This is one small glass. Its step scatters from glass to glass by 0.6 to 1.2 V, depending on the layer, so only the mean of many is a prediction. A state's shares are as the DFT code divides it among the atoms, and another division would give other shares.", "zero_of_the_shifts": "The blank only adds HfO₂ to HfO₂, which should shift nothing, yet its vacuum step lies 0.26 ± 0.05 V from that of the stack with no layer, for an unknown cause. So the zero of these shifts is unsure by about that much, and those from the blank were mostly more negative than the measured ones.", "threshold_shift_of_all_cells_V": {"mean": -0.417, "standard_error": 0.074, "cells": 127, "mean_from_the_stack_with_no_layer": -0.151}, "r2SCAN": {"vacuum_step_hafnia_less_silica_eV": -1.347, "slab_gap_eV": 4.331, "highest_filled_state_shares": {"O": 0.94, "Si": 0.01, "Hf": 0.02, "Y": 0.02, "Mg": 0.01}, "lowest_empty_state_shares": {"O": 0.58, "Si": 0.03, "Hf": 0.19, "Y": 0.17, "Mg": 0.03}, "threshold_shift_V": -0.178, "largest_force_left_eV_per_angstrom": 0.103, "dopants": {"Mg": {"effective_coordination_number": 4.57, "oxygen_bond_angstrom": 2.075, "share_of_its_oxygens_on_Si": 0.2, "share_of_its_oxygens_on_Hf": 0.7}, "Y": {"effective_coordination_number": 4.85, "oxygen_bond_angstrom": 2.234, "share_of_its_oxygens_on_Si": 0.38, "share_of_its_oxygens_on_Hf": 0.62}}, "Si_O_Si_bridges": 41, "oxygens_on_one_Si": 14, "O_O_bonds": 0}, "structure_from_the_learned_potentials": {"cell_angstrom": [10.5, 10.5, 29.0], "elements": "O Si Si O O O Si O O O O Si O Si Si O Si Si O O O Si Si O O O O O O O O O Si O O O Si Si O O O Si O O O O Si O Si O Si O O O O Si O O Si Si O O Si Si O O Si O Si O O O Hf O O Hf O O Hf O O O Hf Hf Hf O O Hf O O Hf O O Hf O O O Hf O O O O O O Hf Hf O O O O O O O O O O O Hf Hf O O O O O O Hf Hf O O Hf O O Hf Hf Hf O O O O Hf O Hf Hf Hf O O O Y O Y O O Y Mg O Y O O Y Y O O Mg", "tags": "1101111001111010111110111011011110010100000000110000011001111100100100001221221122211221221112221111111221112112122212211121221222112222211112211111111111111111111", "positions_angstrom": [[1.623, 2.652, 9.703], [2.163, 8.444, 9.399], [0.545, 3.571, 8.902], [10.105, 4.378, 13.482], [10.391, 4.41, 10.078], [8.692, 2.928, 11.495], [4.839, 1.68, 11.635], [4.433, 6.752, 5.315], [5.133, 9.379, 5.81], [8.216, 9.376, 10.215], [4.839, 5.419, 9.534], [1.008, 5.124, 13.112], [9.246, 1.581, 13.55], [8.955, 9.348, 6.951], [5.684, 7.812, 11.63], [5.259, 4.156, 5.37], [0.825, 8.084, 12.248], [8.316, 8.914, 11.765], [5.019, 1.281, 13.184], [5.081, 0.507, 10.571], [0.469, 6.448, 12.252], [8.358, 6.497, 8.205], [6.115, 8.968, 16.198], [6.06, 2.689, 11.32], [3.419, 2.351, 11.464], [4.256, 7.725, 7.752], [8.874, 6.661, 9.694], [1.955, 4.37, 12.015], [6.817, 6.023, 8.128], [7.27, 10.044, 15.651], [9.794, 8.643, 12.37], [4.906, 6.505, 12.094], [4.88, 9.913, 9.406], [9.848, 2.943, 7.927], [9.446, 10.3, 8.165], [7.351, 7.568, 11.858], [4.066, 5.213, 5.749], [1.94, 2.91, 11.29], [5.896, 3.523, 7.781], [5.955, 1.586, 5.855], [10.474, 4.151, 5.638], [6.244, 3.152, 6.235], [1.408, 8.662, 7.988], [2.59, 8.597, 5.747], [10.284, 9.016, 6.026], [8.441, 7.936, 7.525], [7.428, 2.688, 10.497], [9.824, 0.722, 10.805], [6.064, 0.06, 6.469], [7.864, 3.404, 6.048], [1.165, 8.214, 6.455], [2.559, 4.74, 5.301], [1.379, 4.453, 7.804], [7.728, 1.453, 9.506], [1.902, 8.377, 13.424], [1.242, 4.994, 6.252], [0.971, 6.608, 6.284], [2.66, 6.872, 9.449], [9.78, 1.769, 12.061], [8.839, 0.23, 9.605], [5.501, 8.53, 10.13], [7.317, 4.198, 9.856], [9.262, 3.897, 6.713], [3.867, 6.323, 8.542], [3.287, 9.617, 9.362], [5.434, 0.229, 7.969], [4.122, 8.143, 6.154], [1.314, 8.575, 10.771], [6.134, 4.733, 8.842], [9.126, 5.378, 7.355], [7.634, 10.082, 6.312], [3.843, 5.244, 7.348], [3.851, 2.331, 18.48], [5.553, 7.694, 21.882], [5.551, 10.417, 21.689], [0.539, 2.279, 17.73], [9.052, 7.693, 21.881], [7.304, 5.207, 23.644], [3.681, 7.551, 18.153], [7.42, 3.904, 19.407], [9.055, 10.417, 21.689], [0.302, 2.767, 23.694], [9.052, 3.914, 23.27], [9.098, 5.052, 19.602], [9.57, 2.982, 15.024], [3.801, 5.208, 23.644], [9.05, 2.443, 21.881], [6.095, 10.302, 13.808], [3.801, 8.016, 23.696], [7.302, 2.766, 23.699], [9.07, 10.31, 19.567], [0.403, 1.085, 19.988], [7.235, 9.029, 19.869], [9.054, 9.164, 23.272], [0.303, 8.016, 23.695], [0.303, 10.458, 23.646], [8.751, 9.004, 17.896], [2.02, 4.929, 19.508], [0.255, 9.092, 19.626], [2.072, 6.17, 17.889], [7.267, 6.338, 20.079], [7.274, 1.062, 20.003], [0.202, 8.785, 16.009], [0.301, 5.208, 23.644], [2.053, 3.914, 23.27], [7.315, 7.604, 18.439], [0.414, 3.797, 16.265], [5.67, 8.914, 17.79], [7.302, 10.456, 23.646], [3.777, 1.048, 20.067], [0.345, 6.22, 20.021], [9.054, 5.167, 21.686], [3.825, 3.756, 19.923], [2.053, 10.416, 21.689], [5.553, 5.168, 21.688], [5.553, 2.443, 21.883], [5.4, 1.039, 18.033], [5.553, 3.914, 23.271], [7.302, 6.579, 22.17], [2.159, 8.898, 17.875], [8.848, 6.267, 18.009], [3.721, 6.283, 19.922], [2.053, 2.442, 21.881], [5.372, 3.672, 17.835], [3.802, 2.767, 23.697], [3.802, 1.327, 22.172], [5.54, 4.91, 19.591], [7.303, 8.015, 23.698], [2.051, 5.167, 21.687], [2.052, 9.163, 23.271], [0.11, 3.794, 19.13], [3.869, 9.014, 19.651], [0.301, 6.578, 22.17], [5.553, 9.164, 23.272], [0.301, 1.328, 22.171], [2.052, 7.694, 21.879], [3.802, 10.458, 23.647], [2.194, 1.045, 17.925], [2.372, 3.58, 17.835], [1.999, 10.185, 19.543], [9.165, 1.202, 18.064], [7.301, 1.328, 22.172], [3.802, 6.579, 22.17], [5.555, 10.207, 19.592], [4.38, 5.086, 15.299], [5.217, 8.858, 12.808], [7.662, 10.08, 12.653], [6.18, 5.143, 16.244], [6.714, 7.452, 16.062], [0.193, 7.694, 17.927], [10.389, 1.35, 15.95], [4.88, 9.567, 15.32], [2.172, 9.283, 15.605], [2.254, 4.866, 16.212], [5.571, 6.308, 18.102], [9.043, 5.376, 11.268], [3.438, 7.582, 16.069], [0.852, 2.119, 12.19], [7.227, 2.259, 17.996], [3.775, 6.728, 13.984], [1.88, 5.574, 14.368], [7.847, 3.408, 15.984], [9.269, 10.138, 16.236]]}, "structure_after_r2SCAN": {"cell_angstrom": [10.5, 10.5, 29.0], "elements": "O Si Si O O O Si O O O O Si O Si Si O Si Si O O O Si Si O O O O O O O O O Si O O O Si Si O O O Si O O O O Si O Si O Si O O O O Si O O Si Si O O Si Si O O Si O Si O O O Hf O O Hf O O Hf O O O Hf Hf Hf O O Hf O O Hf O O Hf O O O Hf O O O O O O Hf Hf O O O O O O O O O O O Hf Hf O O O O O O Hf Hf O O Hf O O Hf Hf Hf O O O O Hf O Hf Hf Hf O O O Y O Y O O Y Mg O Y O O Y Y O O Mg", "tags": "1101111001111010111110111011011110010100000000110000011001111100100100001221221122211221221112221111111221112112122212211121221222112222211112211111111111111111111", "positions_angstrom": [[1.623, 2.629, 9.67], [2.17, 8.451, 9.389], [0.545, 3.571, 8.902], [10.094, 4.342, 13.366], [10.4, 4.388, 10.093], [8.692, 2.904, 11.461], [4.852, 1.686, 11.608], [4.433, 6.752, 5.315], [5.133, 9.379, 5.81], [8.265, 9.351, 10.198], [4.837, 5.412, 9.528], [0.993, 5.103, 13.01], [9.252, 1.48, 13.451], [8.955, 9.348, 6.951], [5.717, 7.814, 11.559], [5.259, 4.156, 5.37], [0.825, 8.063, 12.193], [8.341, 8.893, 11.745], [5.04, 1.326, 13.168], [5.114, 0.491, 10.577], [0.463, 6.434, 12.171], [8.358, 6.497, 8.205], [6.133, 8.853, 16.011], [6.054, 2.71, 11.276], [3.424, 2.325, 11.424], [4.256, 7.725, 7.752], [8.888, 6.653, 9.688], [1.98, 4.368, 11.938], [6.817, 6.023, 8.128], [7.285, 9.958, 15.52], [9.807, 8.642, 12.382], [4.948, 6.494, 11.993], [4.898, 9.913, 9.396], [9.848, 2.943, 7.927], [9.446, 10.3, 8.165], [7.372, 7.556, 11.837], [4.066, 5.213, 5.749], [1.952, 2.894, 11.246], [5.896, 3.523, 7.781], [5.955, 1.586, 5.855], [10.474, 4.151, 5.638], [6.244, 3.152, 6.235], [1.408, 8.662, 7.988], [2.59, 8.597, 5.747], [10.284, 9.016, 6.026], [8.441, 7.936, 7.525], [7.429, 2.677, 10.466], [9.877, 0.736, 10.728], [6.064, 0.06, 6.469], [7.864, 3.404, 6.048], [1.165, 8.214, 6.455], [2.559, 4.74, 5.301], [1.379, 4.453, 7.804], [7.714, 1.422, 9.501], [1.946, 8.326, 13.326], [1.242, 4.994, 6.252], [0.971, 6.608, 6.284], [2.672, 6.88, 9.459], [9.805, 1.755, 11.992], [8.844, 0.219, 9.592], [5.558, 8.526, 10.06], [7.333, 4.19, 9.83], [9.262, 3.897, 6.713], [3.867, 6.323, 8.542], [3.304, 9.614, 9.386], [5.434, 0.229, 7.969], [4.122, 8.143, 6.154], [1.271, 8.59, 10.722], [6.134, 4.733, 8.842], [9.126, 5.378, 7.355], [7.634, 10.082, 6.312], [3.843, 5.244, 7.348], [3.897, 2.164, 18.228], [5.59, 7.532, 21.622], [5.588, 10.255, 21.428], [0.59, 2.081, 17.554], [9.089, 7.531, 21.62], [7.341, 5.045, 23.383], [3.734, 7.383, 17.944], [7.464, 3.739, 19.135], [9.092, 10.255, 21.428], [0.339, 2.605, 23.433], [9.089, 3.752, 23.01], [9.141, 4.889, 19.346], [9.609, 2.902, 14.887], [3.838, 5.046, 23.383], [9.087, 2.281, 21.62], [6.09, 10.297, 13.717], [3.838, 7.854, 23.435], [7.339, 2.604, 23.438], [9.084, 10.12, 19.31], [0.467, 0.953, 19.682], [7.281, 8.858, 19.639], [9.091, 9.002, 23.012], [0.34, 7.854, 23.434], [0.34, 10.296, 23.385], [8.792, 8.82, 17.66], [2.052, 4.76, 19.27], [0.284, 8.945, 19.392], [2.125, 6.001, 17.653], [7.31, 6.169, 19.824], [7.302, 0.9, 19.743], [0.269, 8.723, 15.831], [0.338, 5.046, 23.383], [2.09, 3.752, 23.009], [7.362, 7.432, 18.2], [0.412, 3.701, 16.14], [5.708, 8.742, 17.599], [7.339, 10.294, 23.385], [3.811, 0.885, 19.81], [0.383, 6.067, 19.762], [9.091, 5.005, 21.425], [3.878, 3.581, 19.678], [2.09, 10.254, 21.428], [5.59, 5.006, 21.427], [5.59, 2.281, 21.622], [5.434, 0.864, 17.777], [5.59, 3.752, 23.01], [7.339, 6.417, 21.909], [2.193, 8.706, 17.692], [8.889, 6.1, 17.754], [3.763, 6.11, 19.68], [2.09, 2.28, 21.62], [5.404, 3.509, 17.575], [3.84, 2.605, 23.436], [3.839, 1.165, 21.911], [5.586, 4.731, 19.337], [7.34, 7.854, 23.437], [2.088, 5.006, 21.426], [2.09, 9.002, 23.01], [0.153, 3.63, 18.927], [3.915, 8.848, 19.435], [0.338, 6.416, 21.909], [5.59, 9.002, 23.012], [0.338, 1.166, 21.91], [2.089, 7.532, 21.618], [3.839, 10.296, 23.386], [2.26, 0.84, 17.634], [2.398, 3.392, 17.624], [2.047, 10.015, 19.3], [9.184, 1.0, 17.802], [7.338, 1.166, 21.911], [3.839, 6.417, 21.909], [5.596, 10.047, 19.348], [4.382, 4.961, 15.085], [5.212, 8.875, 12.694], [7.66, 10.075, 12.584], [6.195, 4.988, 16.0], [6.721, 7.342, 15.817], [0.231, 7.534, 17.683], [10.478, 1.251, 15.754], [4.886, 9.523, 15.202], [2.242, 9.248, 15.49], [2.251, 4.709, 16.041], [5.615, 6.141, 17.861], [9.011, 5.357, 11.25], [3.507, 7.499, 15.884], [0.872, 2.118, 12.171], [7.254, 2.086, 17.736], [3.762, 6.634, 13.844], [1.846, 5.526, 14.279], [7.865, 3.275, 15.795], [9.313, 10.038, 16.039]]}, "run_times": ["melt and quench of 2 cells with the learned potential PET-MAD, 64 runs (163 atoms): 2,088 to 6,359 s each on 4 vCPUs (AMD EPYC, Intel Xeon).", "r²SCAN relaxation, 127 runs (163 atoms): 118 to 863 s each on 16 vCPUs (AMD EPYC, Intel Xeon).", "HSE06 single point, 4 runs (163 atoms): 732 to 803 s each on 16 vCPUs (AMD EPYC, Intel Xeon)."]}